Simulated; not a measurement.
{"formula": "YPd8Zn2", "space_group": "C2/m", "property": "electric field gradients and quadrupole couplings", "method": {"name": "r²SCAN", "program": "our DFT code", "known_error": "In our tests on 74 crystals, 83 quadrupole couplings of various elements lay typically 10% from the measured ones, and within 25% four times in five, though small ones can be far off."}, "notes": ["The gradients are for atoms at rest. Vzz is the tensor's principal value of largest size. A coupling is the size of eQVzz/h, for the isotope's tabulated quadrupole moment Q (Stone, IAEA, INDC(NDS)-0833, 2021). A site's number counts its element's sites in the structure's order."], "caution": "Some of these results are doubtful; see the notes after them.", "structure": {"cell": {"a": 13.923, "b": 4.078, "c": 6.328, "beta": 108.05}, "sites": [["Y", "2a", 0, 0, 0], ["Pd", "4i", 0.1023, 0, 0.4753], ["Pd", "4i", 0.1838, 0, 0.9265], ["Pd", "4i", 0.3506, 0, 0.784], ["Pd", "4i", 0.4549, 0, 0.278], ["Zn", "4i", 0.276, 0, 0.3482]], "relaxed_in": "r²SCAN", "starting_structure": "a calculated one from the Alexandria database"}, "values": {"sites": {"Y": {"Vzz_1e21_V_per_m2": -0.88, "asymmetry": 0.77}, "Pd1": {"Vzz_1e21_V_per_m2": 3.27, "asymmetry": 0.66, "isotope": "105Pd", "quadrupole_coupling_size_MHz": 52.1, "highest_NQR_line_MHz": 14.6}, "Pd2": {"Vzz_1e21_V_per_m2": 5.71, "asymmetry": 0.19, "isotope": "105Pd", "quadrupole_coupling_size_MHz": 91.1, "highest_NQR_line_MHz": 27.1}, "Pd3": {"Vzz_1e21_V_per_m2": -6.2, "asymmetry": 0.63, "isotope": "105Pd", "quadrupole_coupling_size_MHz": 99.0, "highest_NQR_line_MHz": 27.8}, "Pd4": {"Vzz_1e21_V_per_m2": -4.67, "asymmetry": 0.95, "isotope": "105Pd", "quadrupole_coupling_size_MHz": 74.6, "highest_NQR_line_MHz": 19.9}, "Zn": {"Vzz_1e21_V_per_m2": -1.91, "asymmetry": 0.02, "Vzz_axis": "at 26° to its shortest bond (to Pd)", "isotope": "67Zn", "quadrupole_coupling_size_MHz": 5.64, "highest_NQR_line_MHz": 1.69}}}, "ground_state": {"method": "r²SCAN", "program": "our DFT code", "energy_above_hull_meV_per_atom": 53, "magnetic_order": "none"}, "notes_on_the_results": {"notes": ["The gradient at Pd1, Pd2, Pd3 and Pd4 is what is left of large parts that cancel. In our repeats of gradients over 0.3 × 10²¹ V/m² that passed our other checks, our DFT code's and VASP's sizes differed by over a quarter at 3 of 36 sites of Pd and 12 of 55 of Pt.", "At Y, Pd1, Pd2, Pd3 and Pd4, a coarser mesh of k-points may change the gradient by up to a quarter, or by 0.04 × 10²¹ V/m² where it is small.", "Where the asymmetry is near 1, Vzz's sign and axis say little."]}, "run_times": {"this_property": ["Our DFT code, r²SCAN single point with electric field gradients, 2 runs (11 atoms): 29 s (560 k-points) and 63 s (1,250 k-points) on 16 vCPUs."]}}